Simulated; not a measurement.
{"formula": "Ba4CaNb3O12", "space_group": "Im-3m", "property": "optical response and colour of a metal", "method": {"name": "r²SCAN", "program": "dft", "known_error": "In our tests on 21 metals, its reflectance near 633 nm missed the measured one by 4 percentage points in the median, but by 19 to 28 in copper, TiN and AuAl₂, and in an earlier test by 38 in VN."}, "notes": ["The spectrum is that of independent particles, without local fields or spin–orbit coupling. The free electrons' damping isn't calculated, but taken as 0.1 eV. The transitions between bands are smeared by 0.1 eV, and their lifetimes, which would smooth peaks and dips, are left out.", "A reflectance is a flat surface's at normal incidence, and the colour is that of its mirror reflection in daylight. They and ε are means over polarisations. The film is free-standing and has that mean ε, and the sunlight is AM1.5G. The sphere is far smaller than the wavelength, and a value for a range is a mean over photon energy.", "These are the figures of the magnetic order that is given, and can change much with that order. The plasma energy and colour can be far off if the moments are false.", "The lowest plasmon is taken as the first energy at which ε₁ rises through zero with an ε₂ under 2, or under 5 if that zero is sharp. The strongest peak of energy loss can lie far higher.", "The remaining notes are on the crystal's structure and ground state.", "Without a U, r²SCAN can turn an insulating oxide or halide with moments into a metal.", "r²SCAN can give a metal moments that are too large, or that the real one lacks, and can choose the wrong order."], "caution": "The crystal's structure or ground state is in some doubt; see the notes after the results.", "structure": {"cell": {"a": 8.328}, "sites": [["Ba", "8c", 0.25, 0.25, 0.25], ["Ca", "2a", 0, 0, 0], ["Nb", "6b", 0, 0.5, 0.5], ["O", "12d", 0.25, 0, 0.5], ["O", "12e", 0.2687, 0, 0]], "relaxed_in": "r²SCAN", "starting_structure": "a calculated one from the Alexandria database"}, "values": {"unscreened_plasma_energy_of_free_electrons_eV": 1.75, "lowest_plasmon_eV": 0.83, "interband_onset_eV": null, "width_of_clear_window_above_plasmon_eV": 0.43, "reflectance_percent": {"450 nm": 14, "550 nm": 13, "633 nm": 10, "650 nm": 10}, "permittivity_at_633_nm": {"ε1": 3.8, "ε2": 0.09}, "interband_ε2": {"0.5 eV": 0.23, "0.75 eV": 0.0, "1 eV": 0.06, "1.25 eV": 0.97, "1.5 eV": 0.97, "2 eV": 0.03, "3 eV": 0.03, "5 eV": 4.1}, "colour_CIELAB": {"L*": 42, "a*": -3, "b*": -5, "C*": 6}, "sunlight_absorbed_by_an_opaque_piece_percent": 84, "daylight_through_a_10_nm_film_percent": 96, "absorption_of_a_small_sphere_in_water_um2_per_um3": {"400 to 700 nm": 0.43, "700 to 1350 nm": 2.7}, "mean_interband_ε2_from_800_to_2500_nm": 0.42}, "ground_state": {"method": "r²SCAN", "program": "dft", "energy_above_hull_meV_per_atom": 35, "magnetic_order": "ferromagnetic", "kind_of_order_is_decided_in_this_method": false}, "notes_on_the_results": {"notes": ["With the transitions between bands, the lowest plasmon lies at 0.83 eV, where the mean ε₁ rises through zero and ε₂, with the free electrons' part, is 0.53.", "Up to 8 eV, the mean ε₂ of the transitions between bands has local peaks of 1.1 at 1.4 eV, 0.18 at 2.5 eV and 5.7 at 5.5 eV. It is already over 1 at 0.3 eV, the lowest energy that is looked at, so no onset is given. But it falls under 1 higher up. Counting only energies below 5 eV, it stays there longest from 1.49 eV, and that stretch ends at 3.78 eV. It stays under 1 from the plasmon up to 1.26 eV, which is a clear window of 0.43 eV.", "Between 0.5 and 5 eV, a small sphere of it in water absorbs with its most prominent peak at 0.65 eV, where its cross-section for each volume is 64 μm² per μm³ and ε is −3.5 + 1.1i. The sphere's plasmon needs ε₁ near −3.5 and a small ε₂.", "The remaining notes are on the crystal's structure and ground state.", "The magnetic order is undecided, since the lowest states are too close to rank with confidence.", "The ground state's Fermi level lies about 0.4 eV above a gap of about 3.0 eV, with 1 electron between them for every 20 atoms. A functional without exact exchange, or a high symmetry, can spread out a carrier that the real crystal traps."]}, "run_times": {"this_property": ["r²SCAN single point with independent-particle optics (20 atoms, 7×7×7 k-mesh, 212 bands, k·p interpolation between the k-points, spin-polarised): 51 s on 16 vCPUs (AMD EPYC)."]}}